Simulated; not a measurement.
{"formula": "BaBi2Ta2O9", "space_group": "I4/mmm", "property": "elastic stiffness", "method": {"name": "r²SCAN, from the stresses under small strains with the atoms relaxed, at 0 K", "program": "dft", "known_error": "In our tests of r²SCAN on semiconductors and insulators without moments, the bulk modulus was typically 6% from the measured one (167 crystals), and the shear modulus 4%, mostly too high (57)."}, "notes": ["The values leave out spin–orbit coupling.", "The remaining notes are on the crystal's structure and ground state.", "A real form can lie above another if it is made at high pressure or temperature. DFT can also misrank two forms, as r²SCAN puts rutile above anatase, and hcp Co above bcc.", "With spin–orbit coupling a gap in r²SCAN is usually too narrow, so it needn't be nearer the real one than the gap without."], "caution": "Some of these results are doubtful; see the notes after them.", "values": {"bulk_modulus_GPa": null, "shear_modulus_GPa": null, "young_modulus_GPa": null, "poisson_ratio": null, "elastically_stable": null, "elastic_constants_GPa": null, "density_g_per_cm3": 9.18}, "structure": {"cell": {"a": 3.936, "c": 24.772}, "sites": [["Ba", "2a", 0, 0, 0], ["Bi", "4e", 0, 0, 0.2013], ["Ta", "4e", 0, 0, 0.411], ["O", "2b", 0, 0, 0.5], ["O", "4d", 0, 0.5, 0.25], ["O", "4e", 0, 0, 0.3357], ["O", "8g", 0, 0.5, 0.0816]], "relaxed_in": "r²SCAN", "starting_structure": "a calculated one from the Materials Project"}, "ground_state": {"method": "r²SCAN", "program": "dft", "energy_above_hull_meV_per_atom": 17, "magnetic_order": "none"}, "notes_on_the_results": {"notes": ["Two cells with opposite strains lie on average 0.50 meV per atom lower than they would if their stress were linear in the strain, so the stresses give no reliable elastic constants. That happens where the structure is a shallow saddle at 0 K, so that a small strain of either sign tips its atoms off their places.", "A linear fit to the stresses all the same gives, in GPa, C₁₁ = 358, C₁₂ = 79.9, C₁₃ = 84.5, C₃₃ = 143, C₄₄ = −78.7, C₆₆ = 89.4 (atoms relaxed under strains of about 1%, x along a and y in the plane of a and b). By those the crystal would be mechanically unstable. These numbers may be far off, and don't count as results.", "The remaining notes are on the crystal's structure and ground state.", "The crystal lies 17 meV per atom above another structure of this formula, one built by analogy with a form of BaBi₂Nb₂O₉, in space group Cmc2_1.", "Without spin–orbit coupling, a wide gap in r²SCAN of an oxide of Bi is typically within about 10% of the measured edge of absorption."]}, "run_times": {"this_property": ["r²SCAN relaxation in a fixed cell for the elastic constants, 5 runs (14 atoms, 128 k-points): from 10 s (1 step) to 64 s (7 steps) on 4 vCPUs (Intel Xeon), summing to 3.1 min."]}}